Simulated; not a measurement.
{"formula": "MnSO4", "space_group": "Pnma", "property": "infrared spectrum", "method": {"name": "r²SCAN+U (U = 1.7 eV on Mn), from the harmonic vibrations at Γ and the Born charges, with those charges from Berry phases, and with the electronic permittivity in HSE06", "program": "dft", "known_error": "In our tests of r²SCAN on 200 measured infrared and Raman lines of 41 crystals, half of the frequencies were within 1.6% and nine in ten within 7%, soft ones worst, but no intensity was compared with a measurement; none of those tests was on a magnet."}, "notes": ["In our tests HSE06's electronic permittivity was 5% below the measured one in MnO, and 7 to 25% below PBEsol+U's in four oxides.", "By symmetry, the optical modes are 9Ag + 6B1g + 9B2g + 6B3g, seen in Raman spectra alone; 11B1u + 8B2u + 11B3u, seen in infrared spectra alone; and 9Au, seen in neither.", "Only a few kinds of bond are examined in naming a mode's motion, so it may also stretch others.", "The lines are at their harmonic, transverse frequencies. Stability away from Γ wasn't calculated. Intensities are areas, averaged over directions and for a mole of the formula as it's written. A relative one has the largest as 100, and is null where symmetry forbids the line. Brackets give the direction of the field that is absorbed. Only the main shares of the kinetic energy are given.", "The remaining notes are on the crystal's structure and ground state.", "In our tests on oxides of divalent Mn or Ni, the gap in r²SCAN with a U was mostly too narrow, by up to 1.8 eV.", "r²SCAN+U can choose the wrong magnetic order, or give one to a crystal that really has none."], "caution": "Some of these results are doubtful; see the notes after them.", "values": {"infrared_active_lines": 30, "strongest_line_cm-1": 1099, "its_intensity_km_per_mol": 870, "total_intensity_km_per_mol": 4065, "highest_polar_longitudinal_frequency_cm-1": 1245, "lines": [{"frequency_cm-1": 59, "symmetry": "B3u (∥ a)", "relative_intensity": 0, "raman_active": false, "kinetic_energy": "O 50%, Mn 32%, S 18%"}, {"frequency_cm-1": 61, "symmetry": "Au", "relative_intensity": null, "raman_active": false, "kinetic_energy": "Mn 97%"}, {"frequency_cm-1": 63, "symmetry": "B2u (∥ b)", "relative_intensity": 2, "raman_active": false, "kinetic_energy": "Mn 95%"}, {"frequency_cm-1": 91, "symmetry": "Au", "relative_intensity": null, "raman_active": false, "kinetic_energy": "Mn 63%, O 35%"}, {"frequency_cm-1": 95, "symmetry": "B1u (∥ c)", "relative_intensity": 0, "raman_active": false, "kinetic_energy": "O 89%", "motion": "turns SO₄ groups"}, {"frequency_cm-1": 96, "symmetry": "B3g", "relative_intensity": null, "raman_active": true, "kinetic_energy": "O 71%, S 29%", "motion": "shifts SO₄ groups"}, {"frequency_cm-1": 114, "symmetry": "B3u (∥ a)", "relative_intensity": 10, "raman_active": false, "kinetic_energy": "Mn 66%, O 31%"}, {"frequency_cm-1": 119, "symmetry": "Au", "relative_intensity": null, "raman_active": false, "kinetic_energy": "O 58%, Mn 40%"}, {"frequency_cm-1": 126, "symmetry": "B2u (∥ b)", "relative_intensity": 6, "raman_active": false, "kinetic_energy": "O 54%, Mn 41%"}, {"frequency_cm-1": 126, "symmetry": "B1g", "relative_intensity": null, "raman_active": true, "kinetic_energy": "O 76%, S 24%", "motion": "shifts SO₄ groups"}, {"frequency_cm-1": 137, "symmetry": "B2g", "relative_intensity": null, "raman_active": true, "kinetic_energy": "O 100%", "motion": "turns SO₄ groups"}, {"frequency_cm-1": 138, "symmetry": "Au", "relative_intensity": null, "raman_active": false, "kinetic_energy": "O 61%, S 27%", "motion": "shifts SO₄ groups"}, {"frequency_cm-1": 138, "symmetry": "Ag", "relative_intensity": null, "raman_active": true, "kinetic_energy": "O 72%, S 28%", "motion": "shifts SO₄ groups"}, {"frequency_cm-1": 150, "symmetry": "B1u (∥ c)", "relative_intensity": 6, "raman_active": false, "kinetic_energy": "Mn 75%, O 16%"}, {"frequency_cm-1": 153, "symmetry": "B2u (∥ b)", "relative_intensity": 2, "raman_active": false, "kinetic_energy": "O 55%, Mn 43%"}, {"frequency_cm-1": 166, "symmetry": "B2g", "relative_intensity": null, "raman_active": true, "kinetic_energy": "O 70%, S 30%", "motion": "shifts SO₄ groups"}, {"frequency_cm-1": 167, "symmetry": "B1u (∥ c)", "relative_intensity": 10, "raman_active": false, "kinetic_energy": "O 49%, Mn 37%"}, {"frequency_cm-1": 179, "symmetry": "Ag", "relative_intensity": null, "raman_active": true, "kinetic_energy": "O 78%, S 22%", "motion": "shifts SO₄ groups"}, {"frequency_cm-1": 190, "symmetry": "Ag", "relative_intensity": null, "raman_active": true, "kinetic_energy": "O 91%", "motion": "turns SO₄ groups"}, {"frequency_cm-1": 193, "symmetry": "B3u (∥ a)", "relative_intensity": 4, "raman_active": false, "kinetic_energy": "O 86%", "motion": "turns SO₄ groups"}, {"frequency_cm-1": 202, "symmetry": "Au", "relative_intensity": null, "raman_active": false, "kinetic_energy": "O 56%, Mn 42%", "motion": "stretches Mn–O"}, {"frequency_cm-1": 203, "symmetry": "B2u (∥ b)", "relative_intensity": 2, "raman_active": false, "kinetic_energy": "O 54%, Mn 43%"}, {"frequency_cm-1": 204, "symmetry": "B1g", "relative_intensity": null, "raman_active": true, "kinetic_energy": "O 100%", "motion": "turns SO₄ groups"}, {"frequency_cm-1": 214, "symmetry": "B3g", "relative_intensity": null, "raman_active": true, "kinetic_energy": "O 95%", "motion": "turns SO₄ groups"}, {"frequency_cm-1": 218, "symmetry": "B1u (∥ c)", "relative_intensity": 0, "raman_active": false, "kinetic_energy": "Mn 77%, O 21%", "motion": "stretches Mn–O"}, {"frequency_cm-1": 236, "symmetry": "B2g", "relative_intensity": null, "raman_active": true, "kinetic_energy": "O 67%, S 33%", "motion": "shifts SO₄ groups"}, {"frequency_cm-1": 238, "symmetry": "B3u (∥ a)", "relative_intensity": 8, "raman_active": false, "kinetic_energy": "Mn 89%", "motion": "stretches Mn–O"}, {"frequency_cm-1": 242, "symmetry": "B3g", "relative_intensity": null, "raman_active": true, "kinetic_energy": "O 100%", "motion": "turns SO₄ groups"}, {"frequency_cm-1": 290, "symmetry": "B3u (∥ a)", "relative_intensity": 8, "raman_active": false, "kinetic_energy": "Mn 61%, O 31%"}, {"frequency_cm-1": 297, "symmetry": "Au", "relative_intensity": null, "raman_active": false, "kinetic_energy": "O 56%, Mn 43%", "motion": "stretches Mn–O"}, {"frequency_cm-1": 300, "symmetry": "B1g", "relative_intensity": null, "raman_active": true, "kinetic_energy": "O 87%", "motion": "turns SO₄ groups"}, {"frequency_cm-1": 303, "symmetry": "B2u (∥ b)", "relative_intensity": 13, "raman_active": false, "kinetic_energy": "O 60%, Mn 39%", "motion": "stretches Mn–O"}, {"frequency_cm-1": 307, "symmetry": "B1u (∥ c)", "relative_intensity": 7, "raman_active": false, "kinetic_energy": "Mn 61%, O 30%", "motion": "stretches Mn–O"}, {"frequency_cm-1": 428, "symmetry": "Ag", "relative_intensity": null, "raman_active": true, "kinetic_energy": "O 99%", "motion": "bends SO₄ groups"}, {"frequency_cm-1": 443, "symmetry": "B3u (∥ a)", "relative_intensity": 1, "raman_active": false, "kinetic_energy": "O 95%", "motion": "bends SO₄ groups"}, {"frequency_cm-1": 446, "symmetry": "B2g", "relative_intensity": null, "raman_active": true, "kinetic_energy": "O 100%", "motion": "bends SO₄ groups"}, {"frequency_cm-1": 448, "symmetry": "B1u (∥ c)", "relative_intensity": 3, "raman_active": false, "kinetic_energy": "O 94%", "motion": "bends SO₄ groups"}, {"frequency_cm-1": 471, "symmetry": "B2u (∥ b)", "relative_intensity": 0, "raman_active": false, "kinetic_energy": "O 99%", "motion": "bends SO₄ groups"}, {"frequency_cm-1": 473, "symmetry": "Au", "relative_intensity": null, "raman_active": false, "kinetic_energy": "O 97%", "motion": "bends SO₄ groups"}, {"frequency_cm-1": 474, "symmetry": "B1g", "relative_intensity": null, "raman_active": true, "kinetic_energy": "O 99%", "motion": "bends SO₄ groups"}, {"frequency_cm-1": 488, "symmetry": "B3g", "relative_intensity": null, "raman_active": true, "kinetic_energy": "O 100%", "motion": "bends SO₄ groups"}, {"frequency_cm-1": 582, "symmetry": "B2g", "relative_intensity": null, "raman_active": true, "kinetic_energy": "O 77%, S 23%", "motion": "bends SO₄ groups"}, {"frequency_cm-1": 582, "symmetry": "Ag", "relative_intensity": null, "raman_active": true, "kinetic_energy": "O 74%, S 26%", "motion": "bends SO₄ groups"}, {"frequency_cm-1": 583, "symmetry": "B1u (∥ c)", "relative_intensity": 8, "raman_active": false, "kinetic_energy": "O 74%, S 25%", "motion": "bends SO₄ groups"}, {"frequency_cm-1": 584, "symmetry": "B3u (∥ a)", "relative_intensity": 2, "raman_active": false, "kinetic_energy": "O 74%, S 25%", "motion": "bends SO₄ groups"}, {"frequency_cm-1": 593, "symmetry": "Ag", "relative_intensity": null, "raman_active": true, "kinetic_energy": "O 73%, S 27%", "motion": "bends SO₄ groups"}, {"frequency_cm-1": 596, "symmetry": "B3u (∥ a)", "relative_intensity": 4, "raman_active": false, "kinetic_energy": "O 72%, S 27%", "motion": "bends SO₄ groups"}, {"frequency_cm-1": 603, "symmetry": "B2g", "relative_intensity": null, "raman_active": true, "kinetic_energy": "O 76%, S 24%", "motion": "bends SO₄ groups"}, {"frequency_cm-1": 604, "symmetry": "B1u (∥ c)", "relative_intensity": 0, "raman_active": false, "kinetic_energy": "O 72%, S 26%", "motion": "bends SO₄ groups"}, {"frequency_cm-1": 654, "symmetry": "B3g", "relative_intensity": null, "raman_active": true, "kinetic_energy": "O 76%, S 24%", "motion": "bends SO₄ groups"}, {"frequency_cm-1": 658, "symmetry": "B2u (∥ b)", "relative_intensity": 15, "raman_active": false, "kinetic_energy": "O 73%, S 25%", "motion": "bends SO₄ groups"}, {"frequency_cm-1": 667, "symmetry": "B1g", "relative_intensity": null, "raman_active": true, "kinetic_energy": "O 83%, S 17%", "motion": "bends SO₄ groups"}, {"frequency_cm-1": 671, "symmetry": "Au", "relative_intensity": null, "raman_active": false, "kinetic_energy": "O 77%, S 20%", "motion": "bends SO₄ groups"}, {"frequency_cm-1": 983, "symmetry": "B1u (∥ c)", "relative_intensity": 10, "raman_active": false, "kinetic_energy": "O 89%", "motion": "stretches S–O"}, {"frequency_cm-1": 986, "symmetry": "B2g", "relative_intensity": null, "raman_active": true, "kinetic_energy": "O 94%", "motion": "stretches S–O"}, {"frequency_cm-1": 988, "symmetry": "B3u (∥ a)", "relative_intensity": 28, "raman_active": false, "kinetic_energy": "O 88%", "motion": "stretches S–O"}, {"frequency_cm-1": 990, "symmetry": "Ag", "relative_intensity": null, "raman_active": true, "kinetic_energy": "O 84%, S 16%", "motion": "stretches S–O"}, {"frequency_cm-1": 1023, "symmetry": "Ag", "relative_intensity": null, "raman_active": true, "kinetic_energy": "O 64%, S 36%", "motion": "stretches S–O antisymmetrically"}, {"frequency_cm-1": 1034, "symmetry": "B3u (∥ a)", "relative_intensity": 85, "raman_active": false, "kinetic_energy": "O 60%, S 40%", "motion": "stretches S–O antisymmetrically"}, {"frequency_cm-1": 1063, "symmetry": "B1u (∥ c)", "relative_intensity": 18, "raman_active": false, "kinetic_energy": "O 58%, S 41%", "motion": "stretches S–O antisymmetrically"}, {"frequency_cm-1": 1092, "symmetry": "B2g", "relative_intensity": null, "raman_active": true, "kinetic_energy": "O 58%, S 42%", "motion": "stretches S–O antisymmetrically"}, {"frequency_cm-1": 1095, "symmetry": "Ag", "relative_intensity": null, "raman_active": true, "kinetic_energy": "O 64%, S 36%", "motion": "stretches S–O antisymmetrically"}, {"frequency_cm-1": 1099, "symmetry": "B1u (∥ c)", "relative_intensity": 100, "raman_active": false, "kinetic_energy": "O 64%, S 35%", "motion": "stretches S–O antisymmetrically"}, {"frequency_cm-1": 1122, "symmetry": "B3u (∥ a)", "relative_intensity": 19, "raman_active": false, "kinetic_energy": "O 62%, S 38%", "motion": "stretches S–O antisymmetrically"}, {"frequency_cm-1": 1152, "symmetry": "B2u (∥ b)", "relative_intensity": 94, "raman_active": false, "kinetic_energy": "O 59%, S 41%", "motion": "stretches S–O antisymmetrically"}, {"frequency_cm-1": 1176, "symmetry": "Au", "relative_intensity": null, "raman_active": false, "kinetic_energy": "O 56%, S 44%", "motion": "stretches S–O antisymmetrically"}, {"frequency_cm-1": 1184, "symmetry": "B2g", "relative_intensity": null, "raman_active": true, "kinetic_energy": "O 59%, S 41%", "motion": "stretches S–O antisymmetrically"}, {"frequency_cm-1": 1187, "symmetry": "B3g", "relative_intensity": null, "raman_active": true, "kinetic_energy": "O 58%, S 42%", "motion": "stretches S–O antisymmetrically"}, {"frequency_cm-1": 1221, "symmetry": "B1g", "relative_intensity": null, "raman_active": true, "kinetic_energy": "O 56%, S 44%", "motion": "stretches S–O antisymmetrically"}]}, "structure": {"cell": {"a": 8.852, "b": 6.98, "c": 4.832}, "sites": [["Mn", "4a", 0, 0, 0], ["S", "4c", 0.1796, 0.25, 0.4838], ["O", "4c", 0.1264, 0.25, 0.7759], ["O", "4c", 0.349, 0.25, 0.4734], ["O", "8d", 0.1272, 0.0747, 0.3469]], "relaxed_in": "r²SCAN+U (U = 1.7 eV on Mn)", "starting_structure": "a calculated one from the Open Quantum Materials Database"}, "ground_state": {"method": "r²SCAN+U", "program": "dft", "energy_above_hull_meV_per_atom": 0, "magnetic_order": "antiferromagnetic"}, "notes_on_the_results": {"notes": ["The second strongest line, at 1152 cm⁻¹, is 94% as strong as the strongest, so a small error could make them change places.", "The Born charges, as means over directions and each element's atoms, are 2.57 for Mn, 3.86 for S and −1.61 for O. A line's dipole needn't follow from the mean Born charges, since their principal values run from −2.87 to −0.90 for O.", "The remaining notes are on the crystal's structure and ground state.", "In rougher runs, whose k-points may differ, another magnetic order lies only 2.7 meV per Mn above the one that is given, and has a gap in r²SCAN+U that is about 0.4 eV narrower."]}, "run_times": {"this_property": ["r²SCAN+U finite-difference Γ-point phonons with their ground state (24 atoms, 36 k-points, spin-polarised): 11 min on 16 vCPUs (Intel Xeon).", "r²SCAN+U single point with Berry-phase polarisation, 22 runs (24 atoms, 60 k-points, spin-polarised): 11 to 57 s each on 16 vCPUs, summing to 12 min.", "HSE06 single point (24 atoms, 12 k-points, spin-polarised): 30 s on 16 vCPUs (AMD EPYC).", "HSE06 DFPT permittivity and Born charges with their ground state (24 atoms, 12 k-points, further k-points of its own for the field's response, spin-polarised): 5.3 min on 32 vCPUs (Intel Xeon).", "Together these used 9.2 vCPU-hours."]}}